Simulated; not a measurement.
{"formula": "MgAuSn", "space_group": "F-43m", "property": "surface energy and work function", "of": {"face": "(1 0 0)", "termination": "half a plane of Au, with MgSn at 1.61 Å beneath it as cut"}, "method": {"name": "r²SCAN on a slab", "program": "dft", "known_error": "In our r²SCAN tests, work functions were 0.2 eV too low on average and up to 0.7 (37 faces of 16 crystals), and five elements' mean surface energies within 21% of measurement; compounds' are untested."}, "notes": ["The surface stress is rough: in our test on one face of a metal, it went from 0.8 to 1.9 N/m with the mesh and the thickness.", "The cut leaves half of one plane on each side, and a face that ends in a whole plane can have very different values.", "The cut breaks 9.6 Au–Sn (2.79 Å), 9.6 Mg–Au (2.79 Å) and 9.6 Mg–Sn (3.22 Å) bonds per nm², for the two new faces together.", "The slab is bare and stoichiometric. A learned potential (PET-OMat) chose its cut and starting positions, from which r²SCAN relaxed it. A reconstruction may have been missed, and no other thickness was tried.", "The values leave out spin–orbit coupling."], "values": {"surface_energy_J_per_m2": 0.99, "work_function_eV": 4.28, "tensile_surface_stress_averaged_over_directions_N_per_m": 0.2, "outer_atoms_move_out_from_slab_middle_A": {"Au": -0.47}}, "structure": {"cell": {"a": 6.439}, "sites": [["Mg", "4a", 0, 0, 0], ["Au", "4c", 0.25, 0.25, 0.25], ["Sn", "4b", 0.5, 0.5, 0.5]], "relaxed_in": "r²SCAN", "starting_structure": "a measured one from the Crystallography Open Database", "slab": {"atoms": 30, "thickness_A": 16.1, "surface_cell": {"a": 6.44, "b": 6.44, "gamma": 90.0}}}, "ground_state": {"method": "r²SCAN", "program": "dft", "energy_above_hull_meV_per_atom": 0, "magnetic_order": "none"}, "notes_on_the_results": {"notes": ["Another cut of this face gives 1.08 J/m², as the mean of its two sides."]}, "run_times": {"this_property": ["The learned potential PET-OMat, first guess at the structure, which DFT may not use (3 atoms): 10 s on 4 vCPUs (Intel Xeon).", "The learned potential PET-OMat, screening and relaxations of candidate slabs, 3 runs (at most 112 atoms): from 33 s (1 face) to 78 s (8 faces) on 16 vCPUs, summing to 2.8 min.", "r²SCAN relaxation in a fixed cell, 4 runs (cell with vacuum, 4 steps): from 10 s (12 atoms, 64 k-points) to 52 s (30 atoms, 36 k-points) on 16 vCPUs (AMD EPYC), summing to 2.3 min.", "r²SCAN single point, 5 runs: from 32 s (12 atoms, 144 k-points, cell with vacuum) to 76 s (3 atoms, 3,132 k-points) on 4 vCPUs (AMD EPYC), summing to 4.4 min.", "r²SCAN single point, 3 runs (cell with vacuum): from 25 s (15 atoms, 144 k-points) to 67 s (21 atoms, 108 k-points) on 16 vCPUs (AMD EPYC), summing to 2.3 min.", "Together these used 2.3 vCPU-hours.", "These runs were for 4 cuts of its faces together."]}}